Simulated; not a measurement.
{"formula": "U2NpHfN4", "space_group": "P2/m", "property": "magnetic ground state among collinear orders", "method": {"name": "r²SCAN", "program": "dft", "known_error": "On compounds of Ce, Yb and the actinides in our tests, it told rightly whether a magnet has a net moment or is an antiferromagnet in 29 of 41, and gave moments to 30 of 43 that have no magnetic order."}, "notes": ["The moments are spins alone, and a site's is that within a sphere whose radius is about 0.4 of its atom's shortest bond.", "A label such as U1 counts that element's sites, in the structure's order.", "The values with spin–orbit coupling rest on a further run, with no atom moved and the spins started along c. All the others leave it out. A small change in an actinide's spin doesn't show that the coupling matters little.", "A partly filled 5f shell has several states in r²SCAN, and a calculation can end in one that is up to 0.1 eV per atom above the lowest, with another gap and another ranking of the magnetic orders. In our tests, r²SCAN's volumes for metals with moments on uranium, plutonium or americium ran from 6% too small to 15% too large. In our tests against measurement, r²SCAN bound U₂N₃ too strongly, by 0.12 to 0.15 eV per atom, though it had UN's formation energy right.", "The moments on uranium and neptunium are the spins alone, without the orbital moment, which opposes the spin and is usually as large or larger. The real moments on uranium and neptunium, and their order, may be quite different, and in many such metals they vanish.", "The fillings of the 5f orbitals in these states weren't compared, so some of the difference between them may not be a coupling of the spins.", "DFT can miss strong correlation in the 5f bands of uranium and neptunium, so the real states at the Fermi level may be quite different.", "r²SCAN can give a metal moments that are too large, or that the real one lacks, and can choose the wrong order."], "caution": "Some of these results are doubtful; see the notes after them.", "values": {"magnetic_order": "antiferromagnetic", "kind_of_order_is_decided_in_this_method": false, "net_moment_μB_per_formula_unit": 0.0, "site_moments_μB": {"U1": [1.76, -1.76], "U2": [1.24, -1.24], "Np": [2.76, -2.76], "N1": [0.11, -0.11, 0.01, -0.01], "N2": [0.08, -0.08, 0.04, -0.04]}, "with_spin_orbit": {"sizes_of_spin_moments_μB": {"U": {"from": 1.06, "to": 1.58}, "Np": 2.55}}, "without_it_on_the_same_k_points": {"sizes_of_spin_moments_μB": {"U": {"from": 1.22, "to": 1.75}, "Np": 2.76}}, "list_of_orders": [{"order": "the ground state's order (spins opposed in none of the U1–U2 pairs at 3.39 Å, half of the Np–U1 pairs at 3.41 Å, half of the Np–U2 pairs at 4.80 Å and half at 4.82 Å)", "energy_meV_per_magnetic_atom": -18.0}, {"order": "Np opposed to U (spins opposed in none of the U1–U2 pairs at 3.39 Å, all of the Np–U1 pairs at 3.41 Å, all of the Np–U2 pairs at 4.80 Å and all at 4.82 Å)", "energy_meV_per_magnetic_atom": -17.8}, {"order": "parallel spins", "energy_meV_per_magnetic_atom": 0}]}, "structure": {"cell": {"a": 5.933, "b": 3.359, "c": 5.897, "beta": 108.7}, "sites": [["U", "1a", 0, 0, 0], ["U", "1f", 0, 0.5, 0.5], ["Np", "1e", 0.5, 0.5, 0], ["Hf", "1g", 0.5, 0, 0.5], ["N", "2m", 0.2604, 0, 0.7296], ["N", "2n", 0.2702, 0.5, 0.2759]], "relaxed_in": "r²SCAN", "starting_structure": "a calculated one from the Alexandria database"}, "ground_state": {"method": "r²SCAN", "program": "dft", "energy_above_hull_meV_per_atom": 20}, "notes_on_the_results": {"notes": ["By their coarse meshes of k-points, the list's energies can be several meV off.", "The magnetic order is undecided, since the lowest states are too close to rank with confidence. One of them has a net moment of 0.4 μB per formula unit, and the values are for another. Spins are parallel out to 3.39 Å, and opposed in half of the Np–U1 pairs at 3.41 Å and in half of the Np–U2 pairs at 3.45 Å. The spins form (100) layers 2.8 Å apart, two up and two down. The pairs that N bridges at over 140° are Np–N–U at 4.81 Å (172 to 173°), half opposed.", "This is the lowest state found from 17 collinear starts. The list's distances and energies, per U or Np atom, are from rougher runs with fewer k-points, on the structure relaxed from parallel spins. With the two compared states relaxed and with the full k-points, this state lies 20 meV per U or Np atom below parallel spins. The list leaves out further states, from +6.4 up.", "In its magnetic order, a distortion shifts atoms by up to 0.01 Å, which is averaged out in the structure that is given. Before that averaging, U1 has 6 N at 2.52 to 2.57 Å."]}}